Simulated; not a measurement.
{"formula": "PbAl2Si2O8", "space_group": "C2/c", "property": "band gap", "method": {"name": "HSE06, without phonons or spin–orbit coupling, but for the values that name the coupling", "program": "dft", "known_error": "In our tests on 56 compounds of Tl, Pb or Bi, HSE06 without spin–orbit coupling missed the measured gap by 0.5 eV on average, and was usually too wide."}, "notes": ["The change that spin–orbit coupling makes to the gap is from HSE06 made self-consistent with it.", "HSE06's band edges weren't searched for again with the coupling, so its gap with that may really be narrower.", "In our tests on 16 gaps under 4 eV, HSE06 with the coupling was 0.2 eV narrower than measured on average, and it can be 1 eV narrower in an ionic crystal.", "Coordinates of k are in the reciprocal axes of the conventional cell."], "caution": "The crystal's structure or ground state is in some doubt; see the notes after the results.", "structure": {"cell": {"a": 13.255, "b": 13.115, "c": 8.39, "beta": 100.33}, "sites": [["Pb", "8f", 0.1738, 0.2421, 0.1927], ["Al", "8f", 0.077, 0.3696, 0.5223], ["Al", "8f", 0.1328, 0.0709, 0.8863], ["Si", "8f", 0.0737, 0.1365, 0.5096], ["Si", "8f", 0.1403, 0.4244, 0.9001], ["O", "8f", 0.051, 0.1308, 1.0037], ["O", "8f", 0.0567, 0.3709, 0.9946], ["O", "8f", 0.1009, 0.2491, 0.4446], ["O", "8f", 0.1154, 0.0596, 0.3861], ["O", "8f", 0.1263, 0.4541, 0.3972], ["O", "8f", 0.1278, 0.121, 0.6951], ["O", "8f", 0.1393, 0.3775, 0.7222], ["O", "8f", 0.2498, 0.3842, 0.0048]], "relaxed_in": "r²SCAN", "starting_structure": "a calculated one from the Materials Project"}, "values": {"band_gap_eV": 5.96, "gap_type": "indirect, but nearly direct", "valence_top_at": "Γ", "conduction_bottom_at": "zone-boundary point k = (0, 1, 0)", "least_direct_gap_eV": 5.97, "least_direct_gap_at": "zone-boundary point k = (0, 1, 0)", "band_gap_with_spin_orbit_eV": 5.41, "least_direct_gap_with_spin_orbit_eV": 5.42}, "ground_state": {"method": "r²SCAN", "program": "dft", "energy_above_hull_meV_per_atom": 0, "band_gap_eV": 4.95, "band_gap_with_spin_orbit_eV": 4.4, "magnetic_order": "none"}, "notes_on_the_results": {"notes": ["The remaining notes are on the crystal's structure and ground state.", "The ground state's band edges weren't searched for again with spin–orbit coupling, so its gap with that may be too wide."]}, "run_times": {"this_property": ["HSE06 single point with band energies (52 atoms, 8 k-points, bands at 2 k-points): 33 s on 32 vCPUs (AMD EPYC).", "HSE06 single point with band energies (52 atoms, 9 k-points, bands at 1 k-point): 29 s on 16 vCPUs (AMD EPYC).", "HSE06+SOC single point with band energies (52 atoms, 9 k-points, bands at 1 k-point): 2.1 min on 32 vCPUs (AMD EPYC).", "Together these used 93 vCPU-minutes."]}}